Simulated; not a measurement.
{"formula": "NaFeW2O8", "space_group": "P2/c", "property": "electric field gradients and quadrupole couplings", "method": {"name": "r²SCAN+U (U = 2.5 eV on Fe and 3 eV on W)", "program": "dft", "known_error": "In our tests on 74 crystals, none a known magnet or with a U, 83 quadrupole couplings lay typically 10% from the measured ones, but small ones can be far off, and in four salts with nearly degenerate d orbitals Fe's Mössbauer splittings were mostly 1.6 to 3 times too large."}, "notes": ["The gradients are for atoms at rest. Vzz is the tensor's principal value of largest size. A coupling is the size of eQVzz/h, for the isotope's tabulated quadrupole moment Q (Stone, IAEA, INDC(NDS)-0833, 2021). A site's number counts its element's sites in the structure's order.", "Spin–orbit coupling is left out, which can move the gradients at and beside W. In our tests it moved some heavy elements' by next to nothing, and Bi's in Bi₂Se₃ by over half.", "We haven't compared a gradient at W with measurement, so the known error doesn't cover it.", "The gradients are those of the magnetic state, whose order, uneven filling of the orbitals or slight distortion can give a site a gradient or an asymmetry that the structure's symmetry forbids. Where it makes a site's atoms differ, the largest is given. An NQR line leaves out the hyperfine field of that order, which would split it.", "The remaining notes are on the crystal's structure and ground state.", "In our tests on oxides, the gap in r²SCAN with a U missed measured ones by 0.5 eV on average, and was about as often too wide as too narrow.", "r²SCAN+U can choose the wrong magnetic order, or give one to a crystal that really has none."], "caution": "Some of these results are doubtful; see the notes after them.", "structure": {"cell": {"a": 9.878, "b": 5.762, "c": 4.961, "beta": 90.47}, "sites": [["Na", "2e", 0, 0.1913, 0.25], ["Fe", "2f", 0.5, 0.1686, 0.25], ["W", "4g", 0.262, 0.3165, 0.7415], ["O", "4g", 0.145, 0.1206, 0.6184], ["O", "4g", 0.17, 0.4113, 0.0496], ["O", "4g", 0.3744, 0.3763, 0.4274], ["O", "4g", 0.3902, 0.1247, 0.908]], "relaxed_in": "r²SCAN+U (U = 2.5 eV on Fe and 3 eV on W)", "starting_structure": "a calculated one from the Materials Project"}, "values": {"sites": {"Na": {"Vzz_1e21_V_per_m2": -0.73, "asymmetry": 0.0, "Vzz_axis": "at 40° to its shortest bond (to O)", "isotope": "23Na", "quadrupole_coupling_size_MHz": 1.85, "highest_NQR_line_MHz": 0.923}, "Fe": {"Vzz_1e21_V_per_m2": -2.66, "asymmetry": 0.91}, "W": {"Vzz_1e21_V_per_m2": 19.1, "asymmetry": 0.69}, "O1": {"Vzz_1e21_V_per_m2": -1.56, "asymmetry": 0.46, "isotope": "17O", "quadrupole_coupling_size_MHz": 0.969, "highest_NQR_line_MHz": 0.28}, "O2": {"Vzz_1e21_V_per_m2": 3.06, "asymmetry": 0.3, "isotope": "17O", "quadrupole_coupling_size_MHz": 1.89, "highest_NQR_line_MHz": 0.559}, "O3": {"Vzz_1e21_V_per_m2": -4.86, "asymmetry": 0.88, "isotope": "17O", "quadrupole_coupling_size_MHz": 3.01, "highest_NQR_line_MHz": 0.812}, "O4": {"Vzz_1e21_V_per_m2": -4.37, "asymmetry": 0.38, "isotope": "17O", "quadrupole_coupling_size_MHz": 2.7, "highest_NQR_line_MHz": 0.79}}}, "ground_state": {"method": "r²SCAN+U", "program": "dft", "energy_above_hull_meV_per_atom": 0, "magnetic_order": "antiferromagnetic"}, "notes_on_the_results": {"notes": ["Where the asymmetry is near 1, Vzz's sign and axis say little."]}, "run_times": {"this_property": ["r²SCAN+U single point with electric field gradients (48 atoms, 64 k-points, spin-polarised): 76 s on 16 vCPUs (AMD EPYC)."]}}